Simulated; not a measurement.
{"formula": "LiYPaSe4", "space_group": "Imma", "property": "refractive index and optical absorption", "method": {"name": "r²SCAN+rVV10 by independent particles, moved to HSE06's gap, without excitons, local fields, phonons or spin–orbit coupling", "program": "dft", "known_error": "We have no test on magnets, and in our tests on 54 other crystals with direct gaps over 1.2 eV, it missed the refractive index measured below the gap by 3% on average."}, "notes": ["Spin–orbit coupling, which is left out, splits a partly filled f shell, and may change the gap and this spectrum markedly.", "The onsets share the error of HSE06's gap. We have no test on such magnets, and in our tests on four magnetic dioxides of actinides HSE06 missed the measured gap by 0.3 eV on average.", "The remaining notes are on the crystal's structure and ground state.", "Few compounds of Pa have been made, so a missing competing phase is likelier than usual.", "A partly filled 5f shell has several states in r²SCAN, and a calculation can end in one that is up to 0.1 eV per atom above the lowest, with another gap and another ranking of the magnetic orders.", "r²SCAN puts the filled 5f levels of protactinium too high and the empty ones too low, so the real gap may be much wider than r²SCAN's.", "With spin–orbit coupling a gap in r²SCAN+rVV10 is usually too narrow, so it needn't be nearer the real one than the gap without.", "r²SCAN+rVV10 can choose the wrong magnetic order, or give one to a crystal that really has none."], "caution": "Some of these results are doubtful; see the notes after them.", "structure": {"cell": {"a": 8.168, "b": 8.415, "c": 11.617}, "sites": [["Li", "4e", 0, 0.25, 0.6347], ["Y", "4c", 0.25, 0.25, 0.25], ["Pa", "4a", 0, 0, 0], ["Se", "8h", 0, 0.013, 0.2448], ["Se", "8i", 0.2406, 0.25, 0.003]], "relaxed_in": "r²SCAN+rVV10", "starting_structure": "a calculated one from the Alexandria database"}, "values": {"refractive_index_at_long_wavelengths": 2.31, "electronic_permittivity": 5.31, "refractive_index_at_589_nm": 2.48, "refractive_index_at_589_nm_by_polarisation": {"along a": 2.46, "along b": 2.49, "along c": 2.48}, "birefringence_at_long_wavelengths": 0.058, "birefringence_at_589_nm": 0.032, "abbe_number": null, "onset_of_direct_absorption_at_1_per_μm_eV": 2.14, "onset_above_band_gap_eV": 0.16, "onset_of_direct_absorption_at_10_per_μm_eV": 4.08, "direct_absorption_at_589_nm_per_μm": 0.79, "efficiency_of_an_ideal_solar_cell_0.5_μm_thick_by_direct_absorption_percent": 16.6}, "ground_state": {"method": "r²SCAN+rVV10", "program": "dft", "energy_above_hull_meV_per_atom": 45, "magnetic_order": "antiferromagnetic"}, "notes_on_the_results": {"notes": ["Every transition is moved up by 1.30 eV, which makes the least direct gap 1.98 eV, as in HSE06. That is also its band gap.", "The transition across r²SCAN+rVV10's least direct gap is weak: its Kane energy 2|p|²/m is 0.01 eV, as a mean over polarisations (0.02 along a, 0.00 along b and 0.01 along c). Several states lie at each end, and the Kane energy is summed over those at one end. The first transition at that point whose mean Kane energy is 1 eV or more lies 2.14 eV higher.", "Some polarisation reaches 1 per μm at 2.05 eV, and at 2.30 eV all of them do, a spread of 0.25 eV. By axis, it is first reached at 2.05 eV along a, 2.30 eV along b and 2.27 eV along c.", "Up to 9 eV, the mean ε₂, smoothed by 0.1 eV, has peaks of 0.61 at 2.5 eV, 8.0 at 4.9 eV and 9.4 at 7.8 eV.", "Light of 589 nm lies above the direct gap, so the index there is the real part of a complex one, which we haven't tested and which can change fast with the wavelength. The mean index rises by 0.0076 from 656 to 486 nm, for an Abbe number of 193.4, which doesn't count, since the crystal absorbs at or near those wavelengths.", "Sunlight (AM1.5G) offers 15.1 mA/cm² above the band gap of 1.98 eV, of which a film 500 nm thick on a mirror, with no reflection at its front, absorbs 10.8. With only the radiative loss of a perfect absorber with that gap, a film's efficiency would be 16.6%. That is as uncertain as the absorption near the edge.", "The shift exceeds the gap that it corrects, so the strength of the absorption near the edge is uncertain. Where that absorption is strong, the index is uncertain too, even at long wavelengths. In a magnet one shift for all transitions is crude, and those within an ion's own shell, which colour many such crystals, are missing. With Pa, spin–orbit coupling could lower the edge by anything from almost nothing to about 1.2 eV, and no value from this spectrum is corrected for that. If p, d or f levels of Pa form a band edge, spin–orbit coupling mixes them, which can brighten a weak or forbidden transition, though not one that parity forbids, and can shrink the spread between polarisations. r²SCAN+rVV10 misplaces the f levels of Pa, so the transitions from or to them are unreliable.", "The remaining notes are on the crystal's structure and ground state.", "The ground state's moments on protactinium are the spins alone, without the orbital moments that spin–orbit coupling brings. The real moments on protactinium, and their order, may be quite different, or they may vanish.", "The ground state's band edges weren't searched for again with spin–orbit coupling, so its gap with that may be too wide."]}, "run_times": {"this_property": ["HSE06 single point with band energies, 2 runs (28 atoms, 8 k-points, bands at 5 k-points, spin-polarised): 10 to 14 min each on 32 vCPUs (Intel Xeon).", "PBEsol+U single point, 2 runs (28 atoms, 4 k-points, spin-polarised): 34 to 47 s each on 4 vCPUs (Intel Xeon).", "PBEsol+U search for the lowest filling of the orbitals (28 atoms, 4 k-points, spin-polarised, light settings): 5.2 min on 4 vCPUs (Intel Xeon).", "r²SCAN+rVV10 single point with independent-particle optics, 2 runs (28 atoms, 64 k-points, spin-polarised): 3.2 min (1 k-point for the optics, 112 empty bands) and 82 min (209 empty bands, k·p interpolation between the k-points) on 16 vCPUs (Intel Xeon).", "Together these used 36 vCPU-hours."]}}